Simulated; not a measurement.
{"formula": "LiAcBe2H8", "space_group": "P-3", "property": "band gap", "method": {"name": "HSE06, without phonons or spin–orbit coupling, but for the values that name the coupling", "program": "dft", "known_error": "In our tests on crystals other than halides to which it gave 4 to 6 eV, HSE06 missed 14 measured band gaps by 0.4 eV on average, nearly always too narrow, and 28 edges of absorption by as much, either way."}, "notes": ["HSE06's band edges were sought on its k-mesh, at points where the ground state's bands lie at or near their edges, and where its own levels pointed to a narrower gap. So a place that symmetry doesn't fix is usually taken from those bands, and is only rough.", "The change that spin–orbit coupling makes to the gap is from HSE06 made self-consistent with it.", "Coordinates of k are in the reciprocal axes of the conventional cell."], "values": {"band_gap_eV": 4.75, "gap_type": "indirect", "valence_top_at": "near k = (0.16, 0.11, 0.44)", "conduction_bottom_at": "A", "least_direct_gap_eV": 4.82, "least_direct_gap_at": "A", "band_gap_with_spin_orbit_eV": 4.68, "gap_type_with_spin_orbit": "indirect, but nearly direct", "least_direct_gap_with_spin_orbit_eV": 4.7}, "structure": {"cell": {"a": 4.604, "c": 6.828}, "sites": [["Li", "1a", 0, 0, 0], ["Ac", "1b", 0, 0, 0.5], ["Be", "2d", "1/3", "2/3", 0.2409], ["H", "2d", "1/3", "2/3", 0.4626], ["H", "6g", 0.0717, 0.3385, 0.1981]], "relaxed_in": "r²SCAN", "starting_structure": "a calculated one from the Alexandria database"}, "ground_state": {"method": "r²SCAN", "program": "dft", "energy_above_hull_meV_per_atom": 13, "band_gap_eV": 4.17, "band_gap_with_spin_orbit_eV": 4.09, "magnetic_order": "none"}, "run_times": {"this_property": ["HSE06 single point with band energies, 2 runs (12 atoms): 9 s (36 k-points, bands at 2 k-points) and 13 s (48 k-points, bands at 3 k-points) on 16 vCPUs (Intel Xeon).", "HSE06+SOC single point with band energies (12 atoms, 36 k-points, bands at 2 k-points): 4.2 min on 16 vCPUs (Intel Xeon).", "Together these used 74 vCPU-minutes."]}}